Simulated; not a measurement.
{"formula": "CaNiIrSi2", "space_group": "I-4m2", "property": "Mössbauer parameters", "of": {"nucleus": "193Ir"}, "method": {"name": "r²SCAN", "program": "dft", "known_error": "These runs use the DFT code's usual PAW data, as the ground state did."}, "notes": ["The hyperfine field rests on the calculated magnetic order, leaves out its orbital and dipolar parts, which can be as large, and isn't given as a value. It has hardly been tested at this nucleus, and may be several times off.", "Spin–orbit coupling is left out, which can move the gradients at and beside Ir. In our tests it moved some heavy elements' by next to nothing, and Bi's in Bi₂Se₃ by over half.", "The gradients are those of the magnetic state, whose order, uneven filling of the orbitals or slight distortion can give a site a gradient or an asymmetry that the structure's symmetry forbids."], "caution": "The crystal's structure or ground state is in some doubt; see the notes after the results.", "structure": {"cell": {"a": 3.985, "c": 10.04}, "sites": [["Ca", "2a", 0, 0, 0], ["Ni", "2c", 0, 0.5, 0.25], ["Ir", "2d", 0, 0.5, 0.75], ["Si", "4e", 0, 0, 0.3748]], "relaxed_in": "r²SCAN", "starting_structure": "a calculated one, made by putting other elements into a structure from the Materials Project or the Crystallography Open Database and relaxing it with the learned potential PET-OMat"}, "values": {"sites": {"Ir": {"isomer_shift_mm_per_s": 0.54, "quadrupole_splitting_mm_per_s": -1.3, "Vzz_1e21_V_per_m2": -8.4, "asymmetry": 0.02, "Vzz_axis": "along c", "contact_hyperfine_field_T": null}}}, "ground_state": {"method": "r²SCAN", "program": "dft", "energy_above_hull_meV_per_atom": 21, "magnetic_order": "antiferromagnetic", "kind_of_order_is_decided_in_this_method": false}, "notes_on_the_results": {"notes": ["The parameters are for atoms at rest. Velocities are for the γ ray of 73 keV. The splitting has the sign of eQVzz, for the ground level's tabulated quadrupole moment Q of +751 mb (Stone, IAEA, INDC(NDS)-0833, 2021).", "At Ir the calculation gives a contact hyperfine field of size 0.5 T.", "By Löwdin's projections in the DFT code, Ir's d orbitals hold 8.14 electrons, and dxy + dx²−y² − (dxz + dyz)/2 − dz² is −0.11, with z along the axis of Vzz. These counts move charge from anions to cations, so they compare only between sites with like neighbours, and to about 0.03 electron. A positive imbalance makes Vzz more positive, but uneven p orbitals, which aren't counted, often outweigh it.", "The isomer shift is against Ir metal, from the density at the nucleus by a straight line that is fitted to the measured shifts of 7 sites. So few sites make the known error itself unsure, and five of them are complex ions, which we calculated in salts of our own choice.", "The remaining notes are on the crystal's structure and ground state.", "The magnetic order is undecided, since the lowest states are too close to rank with confidence. DFT often gives a metal weak moments that the real one lacks, so this one's may not be real."]}, "run_times": {"this_property": ["r²SCAN single point with electric field gradients (10 atoms, 2,430 k-points, spin-polarised): 1.9 min on 16 vCPUs (Intel Xeon).", "r²SCAN single point with electric field gradients on a coarser k-mesh as a check (10 atoms, 1,152 k-points, spin-polarised): 5.3 min on 4 vCPUs (Intel Xeon).", "r²SCAN single point (10 atoms, 600 k-points, spin-polarised): 54 s on 16 vCPUs (AMD EPYC).", "Together these used 67 vCPU-minutes."]}}